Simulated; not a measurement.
{"formula": "Bi3O3(AsO4)", "space_group": "R3m", "property": "elastic stiffness", "method": {"name": "r²SCAN, from the stresses under strains of about 1% with the atoms relaxed, at 0 K", "program": "dft", "known_error": "In our tests of r²SCAN on semiconductors and insulators without moments, the bulk modulus was typically 6% from the measured one (167 crystals), and the shear modulus 4%, mostly too high (57)."}, "notes": ["The constants are the independent ones, in Voigt's notation, with x along a and y in the plane of a and b.", "The values leave out spin–orbit coupling.", "The remaining notes are on the crystal's structure and ground state.", "With spin–orbit coupling a gap in r²SCAN is usually too narrow, so it needn't be nearer the real one than the gap without."], "values": {"bulk_modulus_GPa": null, "shear_modulus_GPa": null, "young_modulus_GPa": null, "poisson_ratio": null, "elastically_stable": false, "elastic_constants_GPa": {"C11": 60.8, "C12": 31.5, "C13": 43.9, "C33": 193, "C44": -31.4, "C14": -18.5}, "density_g_per_cm3": 7.92}, "structure": {"cell": {"a": 7.977, "c": 9.29}, "sites": [["Bi", "9b", 0.1563, 0.8437, 0], ["As", "3a", 0, 0, 0.6456], ["O", "3a", 0, 0, 0.8309], ["O", "9b", 0.2083, 0.7917, 0.7457], ["O", "9b", 0.2177, 0.7823, 0.2473]], "relaxed_in": "r²SCAN", "starting_structure": "a calculated one, made by putting other elements into a structure from the Materials Project or the Crystallography Open Database and relaxing it with the learned potential PET-OMat"}, "ground_state": {"method": "r²SCAN", "program": "dft", "energy_above_hull_meV_per_atom": 57, "magnetic_order": "none"}, "notes_on_the_results": {"notes": ["The crystal is mechanically unstable, and has no moduli: a strain in the proportions ε₁ = 0.2, ε₂ = −0.2, ε₄ = 1 lowers its energy.", "The remaining notes are on the crystal's structure and ground state.", "Without spin–orbit coupling, a wide gap in r²SCAN of an oxide of Bi is typically within about 10% of the measured edge of absorption."]}, "run_times": {"this_property": ["r²SCAN relaxation in a fixed cell for the elastic constants, 4 runs (11 atoms, 112 k-points): from 16 s to 19 s (both of those: 7 steps) on 16 vCPUs (AMD EPYC), summing to 67 s.", "r²SCAN relaxation in a fixed cell for the elastic constants (11 atoms, 112 k-points, 5 steps): 20 s on 4 vCPUs (AMD EPYC).", "Together these used 19 vCPU-minutes."]}}